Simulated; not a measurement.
{"formula": "LiFeSi2O6", "space_group": "C2/c", "property": "magnetocrystalline anisotropy and orbital moments", "method": {"name": "r²SCAN with spin–orbit coupling, in the projected form, by second variation", "program": "dft", "known_error": "On insulators with first-row d³ or high-spin d⁵ ions in our tests, it missed the measured anisotropy by up to 0.35 meV per magnetic atom. On eight of those in the DFT code, second variation missed by up to 0.13 meV, which was half of that crystal's measured value, and gave the wrong sign for one with a tiny anisotropy. r²SCAN has no unique form for spins that can tilt. On 60 random magnets with small cells, in the DFT code but with older PAW data and coarser k-meshes, the spin–orbit part in its multicollinear form, which we trust less, differed from the projected form's by a median of 21%, and had the other sign for 6. In the projected form, second variation came within 10% of self-consistent runs for 56 of the 58 of those that had both."}, "notes": ["The anisotropy is for 0 K, and includes the dipolar energy. We haven't tested the orbital moments against measurements.", "An element's sites are numbered as they come in the structure.", "The remaining notes are on the crystal's structure and ground state.", "In our tests on oxides, the gap in r²SCAN with a U missed measured ones by 0.5 eV on average, and was about as often too wide as too narrow.", "r²SCAN+U can choose the wrong magnetic order, or give one to a crystal that really has none."], "caution": "Some of these results are doubtful; see the notes after them.", "values": {"anisotropy_constant_MJ_per_m3": 0.19, "anisotropy_energy_meV_per_magnetic_atom": 0.12, "easy_axis": "[0.04 0 1]", "hard_axis": "[1 0 0.52]", "direction_is_clear_of_the_known_error": false, "orbital_moments_μB": {"spins along [0.04 0 1]": {"Fe": 0.014}, "spins along b": {"Fe": 0.013}}}, "structure": {"cell": {"a": 9.673, "b": 8.712, "c": 5.302, "beta": 110.26}, "sites": [["Li", "4e", 0, 0.2488, 0.25], ["Fe", "4e", 0, 0.6025, 0.25], ["Si", "8f", 0.2025, 0.0894, 0.7336], ["O", "8f", 0.1169, 0.4145, 0.1498], ["O", "8f", 0.1316, 0.2575, 0.666], ["O", "8f", 0.1441, -0.0044, 0.4506]], "relaxed_in": "r²SCAN+U (U = 2.5 eV on Fe)", "starting_structure": "a measured one from the Crystallography Open Database"}, "ground_state": {"method": "r²SCAN+U", "program": "dft", "energy_above_hull_meV_per_atom": 0, "magnetic_order": "antiferromagnetic"}, "notes_on_the_results": {"notes": ["In the calculated order, spins are parallel out to 3.20 Å, and opposed in half of the Fe–Fe pairs at 5.30 Å and in all at 6.51 Å. The real crystal's pattern can be another.", "Spin–orbit coupling is added to the collinear state by second variation. In r²SCAN the spin moments within atomic spheres are Fe ±3.91, O1 ±0.14, O2 ±0.13 μB. This calculation leaves out the U, so its moments and gap differ from the ground state's. Without spin–orbit coupling, and on a rough k-mesh, the gap is about 2.1 eV.", "The easiest direction comes out as [0.04 0 1]. Spins along b cost 0.124 meV per magnetic atom more, and along [1 0 0.52], the hardest, 0.149. The barrier between the first two is K = 0.190 MJ/m³. In our tests on insulators semilocal functionals have missed by as much as this K, so which direction is easiest is in some doubt.", "In meV per magnetic atom, the energy along b less that along [0.04 0 1] is made of +0.054 from spin–orbit coupling in second variation and +0.070 from the dipolar fields between the atoms (without a sample's shape). Half the change in each element's spin–orbit energy is Li +0.000, Fe +0.057, Si −0.002, O −0.002. That splits what two elements cause together equally between them, and would add up to the first part if second order were exact.", "Orbital moments are means over a site's atoms, projected on orthogonalised (Löwdin) atomic orbitals, in second variation, and positive where parallel to the atom's spin.", "The dipolar part is summed over the spin density of the run without spin–orbit coupling. It leaves out each atom's field on itself, taking an atom to be all the points that lie nearest to it. With touching spheres as the atoms, it would be +0.067 meV per magnetic atom, in place of +0.070.", "In its projected form, r²SCAN sees the spin density only along the direction that is being tested, so a tilt of the spins away from that direction has no exchange field.", "The finest k-mesh has 288 points, with a smearing of 0.05 eV. The directions are compared by their free energies at that smearing. The PAW data and the cutoff, of 594 eV, are the defaults of the DFT code."]}, "run_times": {"this_property": ["r²SCAN single point (40 atoms, 36 k-points, spin-polarised): 16 s on 8 vCPUs (Intel Xeon).", "NumPy and SciPy, dipolar sum over the spin density: 21 s on 8 vCPUs (Intel Xeon).", "r²SCAN single point with force-theorem magnetic anisotropy, continued from the converged state (40 atoms, 36 k-points, 288-point k-mesh for the non-self-consistent bands, spin-polarised): 3.0 min on 8 vCPUs (Intel Xeon).", "Together these used 29 vCPU-minutes."]}}